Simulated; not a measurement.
{"formula": "KCu2Sc3Se6", "space_group": "C2/m", "property": "electric field gradients and quadrupole couplings", "method": {"name": "r²SCAN", "program": "dft", "known_error": "In our tests on 74 crystals, 83 quadrupole couplings of various elements lay typically 10% from the measured ones, and within 25% four times in five, though small ones can be far off."}, "notes": ["The gradients are for atoms at rest. Vzz is the tensor's principal value of largest size. A coupling is the size of eQVzz/h, for the isotope's tabulated quadrupole moment Q (Stone, IAEA, INDC(NDS)-0833, 2021). A site's number counts its element's sites in the structure's order.", "The remaining notes are on the crystal's structure and ground state.", "r²SCAN puts Cu's and Ag's filled d levels too high, so such a compound's gap is typically 0.6 to 1.1 eV too narrow, and can close."], "caution": "Some of these results are doubtful; see the notes after them.", "values": {"sites": {"K": {"Vzz_1e21_V_per_m2": -1.62, "asymmetry": 0.48, "isotope": "39K", "quadrupole_coupling_size_MHz": 2.37, "highest_NQR_line_MHz": 1.23}, "Cu": {"Vzz_1e21_V_per_m2": 2.07, "asymmetry": 0.82, "Vzz_axis": "at 18° to its shortest bond (to Se)", "isotope": "63Cu", "quadrupole_coupling_size_MHz": 11.0, "highest_NQR_line_MHz": 6.1}, "Sc1": {"Vzz_1e21_V_per_m2": 1.22, "asymmetry": 0.53, "isotope": "45Sc", "quadrupole_coupling_size_MHz": 6.5, "highest_NQR_line_MHz": 1.35}, "Sc2": {"Vzz_1e21_V_per_m2": -1.26, "asymmetry": 0.43, "isotope": "45Sc", "quadrupole_coupling_size_MHz": 6.69, "highest_NQR_line_MHz": 1.41}, "Se1": {"Vzz_1e21_V_per_m2": 1.77, "asymmetry": 0.62}, "Se2": {"Vzz_1e21_V_per_m2": -11.8, "asymmetry": 0.43}, "Se3": {"Vzz_1e21_V_per_m2": 7.07, "asymmetry": 0.48}}}, "structure": {"cell": {"a": 16.455, "b": 3.884, "c": 9.844, "beta": 114.31}, "sites": [["K", "2a", 0, 0, 0], ["Cu", "4i", 0.2816, 0, 0.0843], ["Sc", "2c", 0, 0, 0.5], ["Sc", "4i", 0.2827, 0, 0.3617], ["Se", "4i", 0.1427, 0, 0.4339], ["Se", "4i", 0.3014, 0, 0.8546], ["Se", "4i", 0.4262, 0, 0.2954]], "relaxed_in": "r²SCAN", "starting_structure": "a calculated one from the Open Quantum Materials Database"}, "ground_state": {"method": "r²SCAN", "program": "dft", "energy_above_hull_meV_per_atom": 13, "magnetic_order": "none"}, "notes_on_the_results": {"notes": ["By Löwdin's projections, Cu's d orbitals hold 9.80 electrons, and dxy + dx²−y² − (dxz + dyz)/2 − dz² is +0.07, with z along the axis of Vzz. These counts move charge from anions to cations, so they compare only between sites with like neighbours, and to about 0.03 electron. A positive imbalance makes Vzz more positive, but uneven p orbitals, which aren't counted, often outweigh it.", "Where the asymmetry is near 1, Vzz's sign and axis say little."]}, "run_times": {"this_property": ["r²SCAN single point with electric field gradients (12 atoms, 144 k-points): 44 s on 4 vCPUs (Intel Xeon).", "r²SCAN single point (12 atoms, 144 k-points): 65 s on 4 vCPUs (Intel Xeon).", "Together these used 7.3 vCPU-minutes."]}}